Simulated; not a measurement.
{"formula": "Cs2MoBrCl5", "space_group": "I4mm", "property": "lattice thermal conductivity", "of": {"temperature_K": 600}, "method": {"name": "the phonons' Boltzmann equation with three-phonon, four-phonon and isotope scattering but none by spins, and wave-like tunnelling between branches, on forces from r²SCAN+U+rVV10", "program": "The DFT code, phono3py 4.13 and FourPhonon 1.3, with our own scripts for the force constants", "known_error": "Our test against measurement left out runs that failed such a check."}, "notes": ["Br and Cl are ordered here on sites with like surroundings, over which a real sample may mix them at random. The conductivity is the ordered model's. Scattering by disorder is left out, so the disordered alloy's may be several times lower, above all where it mixes unlike masses.", "The forces are those of the antiferromagnetic state that was calculated, at 0 K. Heat that the spins carry is left out, and so is their scattering of phonons. That scattering would lower the lattice's part, above all where the spins are disordered. In our test at 300 K, MnF₂, MnO and MnTe, and NiO and Fe₂O₃ with a U, came out at 0.7 to 1.4 times their measured conductivities, but Cr₂O₃ at 3.4 times.", "An element's sites are numbered in the order in which the structure lists them.", "Wavevectors q are in the reciprocal axes of the conventional cell.", "The remaining notes are on the crystal's structure and ground state.", "r²SCAN+U+rVV10 can choose the wrong magnetic order, or give one to a crystal that really has none."], "caution": "Some of these results are doubtful; see the notes after them.", "structure": {"cell": {"a": 7.219, "c": 10.492}, "sites": [["Cs", "4b", 0, 0.5, 0], ["Mo", "2a", 0, 0, 0.2505], ["Br", "2a", 0, 0, 0.0036], ["Cl", "2a", 0, 0, 0.4831], ["Cl", "8c", 0.2338, 0.2338, 0.2499]], "relaxed_in": "r²SCAN+U+rVV10 (U = 2.7 eV on Mo)", "starting_structure": "a calculated one from the Alexandria database"}, "values": {"conductivity_W_per_m_K": null}, "ground_state": {"method": "r²SCAN+U+rVV10", "program": "dft", "energy_above_hull_meV_per_atom": 1, "magnetic_order": "antiferromagnetic"}, "notes_on_the_results": {"notes": ["Those differ slightly, which adds to the error of any difference between the runs, and can by itself fail a check.", "The conductivity isn't settled, since the fitted force constants miss the harmonic forces by 6.4%, where the limit is 5%. That is a failure of the fit, which in a magnet or a metal can come of the electrons changing their state as the atoms move.", "The fitted force constants miss the cubic forces by 25.4%, where the limit is 25%. That is a failure of the fit, which in a magnet or a metal can come of the electrons changing their state as the atoms move. In displacements as large as thermal motion's at 600 K the cubic forces are 36.3% of the harmonic ones, and we trust force constants of the lattice at rest only up to 30%. Its phonons' widths are on average 11.2% of their frequencies, where we trust this perturbation theory only up to 8%. Without four-phonon scattering, whose calculated rates are unsure once they are so high, the mean width would be 7.3%. The solution itself came to 0.35 W/(m K), as a mean over directions. That and the figures below may be far off, and count as no values. In our tests, crystals that were too anharmonic mostly came out at 0.4 to 0.9 times their measured conductivities, but CuI at 4 times. The force constants were fitted to the forces in 66 randomly displaced supercells, with Born charges found by perturbation theory with PBEsol+U, on the crystal as relaxed in that, with a U of 4.38 eV on Mo.", "By direction, the solution came to 0.38 W/(m K) in the plane of a and b, and 0.29 along c.", "The heat capacity is 1.35 MJ/(m³ K). In displacements as large as classical thermal motion's, the cubic forces are 36% of the harmonic ones. The strongest bonds set that figure, which says little of a loosely held atom. Over all the modes, most of which carry little heat, the phonons' widths are on average 11.2% of their frequencies, and would be 7.3% without four-phonon scattering. Four-phonon collisions make 19% of the scattering of those that carry the heat.", "Half of the heat is carried by phonons below 28 cm⁻¹, and nine tenths below 61, in a spectrum that reaches 348 and whose widest gap runs from 207 to 256. Half is carried by free paths of over 3.9 nm, in modes that hold 1.4% of the heat capacity. Half is carried by phonons that are faster than 1.5 km/s, and half by those that live longer than 2.5 ps. These medians follow whichever modes still carry the heat, so more scattering can raise them.", "By frequency, in steps of 20 cm⁻¹ from zero, the shares of the heat are 32, 43, 14, 4, 1, 0, 0 and 0%, with 5% above 160. By branch, counted from the lowest at each wavevector, the first 6 carry 27, 24, 31, 2, 3 and 3%, and the other 21 together 10%.", "These are the 8 modes with the largest shares of the heat on this mesh of 1,134 wavevectors, each with its number of equivalent wavevectors, its frequency, speed and lifetime, and their joint share: branch 3 at q = (1/9, 0, 0), ×4, 14 cm⁻¹, 2.8 km/s, 11 ps, 3.9%; branch 3 at q = (1/9, 0, 1/7), ×8, 19 cm⁻¹, 2.7 km/s, 4.8 ps, 2.8%; branch 3 at q = (0, 0, 1/7), ×2, 10 cm⁻¹, 2.3 km/s, 23 ps, 2.4%; branch 3 at q = (1/9, 1/9, 1/7), ×8, 22 cm⁻¹, 2.5 km/s, 4.7 ps, 2.0%; branch 3 at q = (1/9, 1/9, 0), ×4, 18 cm⁻¹, 2.4 km/s, 8.5 ps, 2.0%; branch 3 at q = (2/9, 1/9, 1/7), ×16, 32 cm⁻¹, 2.4 km/s, 2.8 ps, 1.9%; branch 1 at q = (1/9, 0, 0), ×4, 5 cm⁻¹, 1.1 km/s, 34 ps, 1.8%; branch 2 at q = (1/9, 0, 1/7), ×8, 9 cm⁻¹, 1.4 km/s, 11 ps, 1.7%. The modes nearest Γ also stand for the longer waves that the mesh misses, so their shares, and those of the lowest frequencies, depend on the mesh. The four-phonon rates are sampled at random, so the lifetime and share of a mode that is scattered mostly that way can be far off.", "It would be 19% higher without four-phonon scattering, the same with one isotope of each element, and 1% lower by relaxation times, which treat every collision as resisting the flow. Tunnelling between modes gives 37% of it, or 0.13 W/(m K), which is left out of the shares of the heat above. Our own correction for the longest sound waves, which phono3py's mesh samples poorly, gives 6% of the conductivity. In grains of 100 nm, whose walls scatter every phonon, it is 0.33 W/(m K), or 94% as much. That includes 0.13 W/(m K) of tunnelling, which was calculated again with the walls' scattering added to the modes' widths. Of the heat in those grains, tunnelling aside, half is carried below 29 cm⁻¹ and nine tenths below 65, and the lowest three branches carry 81%. With tunnelling, the conductivity within such a grain is 0.36 W/(m K) along a, 0.36 along b and 0.27 along c. Tunnelling isn't calculated again for the mean values without four-phonon scattering and with one isotope of each element, but is held at 0.13 W/(m K).", "By the fitted force constants, the lowest optical mode at Γ is 50 cm⁻¹, moving the atoms mostly perpendicular to c, with 75% of its kinetic energy on Cs and 18% on Br; and the lowest mode of the waves that double the cell, at q = (1/2, 0, 1/2), is 27 cm⁻¹, moving the atoms mostly perpendicular to c, with 43% of its kinetic energy on Cs, 26% on Cl (19% on Cl2), 18% on Mo and 13% on Br. Under 40 cm⁻¹ the fit can be off by tens of cm⁻¹, and can hide a weak instability. A mode can be low because its atoms are heavy, so these shares needn't show which atom is held most loosely.", "At 600 K its phonons are strongly damped. Heat then also shifts their frequencies, which is left out, and can change the value by a third or more.", "A separate calculation of its harmonic spectrum, by frozen waves, found no imaginary mode at its own wavevectors.", "The remaining notes are on the crystal's structure and ground state.", "The gap in r²SCAN+U+rVV10 may be too narrow, but a U on Mo or W can also open a gap in a crystal that is really a metal."]}, "run_times": {"this_property": ["Drawing of randomly displaced supercells: 1 s on 4 vCPUs (AMD EPYC).", "r²SCAN+U+rVV10 single point, 69 runs (spin-polarised): from 23 s (54 atoms, 4 k-points) to 23 min (90 atoms, 12 k-points) on 16 vCPUs, summing to 4.9 h.", "r²SCAN+U+rVV10 single point, with its SCF unconverged (90 atoms, 3 k-points, spin-polarised): 40 min on 16 vCPUs (Intel Xeon).", "r²SCAN+U+rVV10 single point (90 atoms, 3 k-points, spin-polarised): 38 min on 32 vCPUs (Intel Xeon).", "PBEsol+U single point, 4 runs (18 atoms, spin-polarised): from 13 s (12 k-points, light settings) to 33 s (24 k-points) on 4 vCPUs (Intel Xeon), summing to 94 s.", "PBEsol+U search for the lowest filling of the orbitals, 2 runs (18 atoms, 4 k-points, spin-polarised, light settings): 9 to 61 s each on 4 vCPUs (Intel Xeon).", "PBEsol+U relaxation, 2 runs (18 atoms, spin-polarised): 23 s (24 k-points, 7 steps) and 25 s (72 k-points, 2 steps) on 16 vCPUs (Intel Xeon).", "PBEsol+U single point with band energies, 2 runs (18 atoms, 72 k-points, spin-polarised): 34 s (bands at 17 k-points) and 47 s (bands at 54 k-points) on 16 vCPUs (Intel Xeon).", "PBEsol+U DFPT permittivity and Born charges with their ground state (18 atoms, 36 k-points, 144-point k-mesh for the field's response in a reduced basis, spin-polarised): 6.0 min on 16 vCPUs (Intel Xeon).", "phono3py and FourPhonon, phonon Boltzmann transport with three-phonon scattering and randomly sampled four-phonon processes, after a fit of force constants to given forces (9 atoms, 1,134 three-phonon q-points): 2.8 min on 16 vCPUs (AMD EPYC).", "Together these used 113 vCPU-hours."]}}